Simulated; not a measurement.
{"formula": "LiAuSb", "space_group": "F-43m", "property": "Mössbauer parameters", "of": {"nucleus": "121Sb"}, "method": {"name": "r²SCAN", "program": "dft", "known_error": "In our tests its isomer shifts missed 16 measured ones by 0.5 mm/s on average, and its quadrupole couplings missed 83 measured ones of various elements, three of them Sb's, by 10% in the median."}, "notes": ["The parameters are for atoms at rest. Velocities are for the γ ray of 37.13 keV.", "The isomer shift is against InSb, from the density at the nucleus by a straight line that is fitted to the measured shifts of 16 sites. In our tests that line put InSb itself at +0.47 mm/s, and not at zero. How well it ranks similar crystals hasn't been tested.", "The values leave out spin–orbit coupling."], "caution": "The crystal's structure or ground state is in some doubt; see the notes after the results.", "structure": {"cell": {"a": 6.374}, "sites": [["Li", "4a", 0, 0, 0], ["Au", "4b", 0.5, 0.5, 0.5], ["Sb", "4c", 0.25, 0.25, 0.25]], "relaxed_in": "r²SCAN", "starting_structure": "a calculated one from the Materials Project"}, "values": {"sites": {"Sb": {"isomer_shift_mm_per_s": 0.43, "quadrupole_coupling_mm_per_s": 0}}}, "ground_state": {"method": "r²SCAN", "program": "dft", "energy_above_hull_meV_per_atom": 157, "magnetic_order": "none"}, "notes_on_the_results": {"notes": ["By Löwdin's projections, Sb's valence shell holds 1.70 s and 4.07 p electrons. These counts move charge from anions to cations, so they compare only between sites with like neighbours, and to about 0.03 electron. In a few test crystals an s electron was worth about −19 mm/s of shift, and a p electron +1.", "The remaining notes are on the crystal's structure and ground state.", "The crystal lies 157 meV per atom above another structure of this formula, one from Alexandria in space group F-43m too but with its atoms arranged differently."]}, "run_times": {"this_property": ["r²SCAN single point with electric field gradients, 2 runs (3 atoms): 10 s (18×18×18 k-mesh) and 19 s (25×25×25 k-mesh) on 4 vCPUs (AMD EPYC).", "r²SCAN single point (3 atoms, 15×15×15 k-mesh): 7 s on 4 vCPUs (AMD EPYC).", "Together these used 2.4 vCPU-minutes."]}}